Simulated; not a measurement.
{"material": "amorphous Hf₅₃Sr₃₀Sc₁₇ oxide", "nominal_atomic_percent": {"Hf": 20.27, "O": 61.76, "Sc": 6.5, "Sr": 11.47}, "how_its_cells_were_made": "The learned potential PET-MAD-S 1.6 cooled 6 melts of about 99 atoms (starting temperature 4200 to 4400 K) at 93 to 97 K/ps, with its pressure corrected to DFT's, to 45% of their starting temperature, and then to 300 K in a few ps. VASP, in r²SCAN+rVV10 without spin, then relaxed each glass's atoms and volume at 0 K. Springs kept the hot anions from pairing. So fast a quench leaves more disorder than a real glass has, and the composition may really crystallise or unmix.", "cell": "Number 5 of 6. One cell's values scatter about the glass's.", "atoms_in_the_cell": {"Hf": 20, "O": 60, "Sc": 6, "Sr": 11}, "structure": {"method": "A learned potential's quench, last relaxed in r²SCAN+rVV10 by our DFT code.", "cubic_cell_side_angstrom": 10.978, "positions_angstrom": {"Hf": [[8.76, 6.49, 0.76], [3.65, 8.2, 6.33], [4.31, 3.25, 3.28], [6.51, 0.9, 1.18], [0.52, 4.61, 7.22], [6.8, 8.92, 1.13], [4.34, 3.74, 10.8], [7.17, 2.18, 4.59], [9.87, 3.72, 10.14], [4.52, 6.75, 1.22], [10.09, 4.99, 3.87], [1.42, 10.24, 4.57], [0.87, 10.16, 8.36], [8.97, 9.9, 3.33], [6.99, 9.9, 6.48], [10.73, 6.99, 9.35], [2.19, 6.37, 4.13], [2.91, 7.14, 9.36], [2.13, 2.18, 8.53], [8.4, 4.57, 6.69]], "O": [[5.23, 10.33, 0.87], [1.33, 6.22, 8.24], [8.29, 1.78, 1.5], [8.92, 5.85, 5.3], [2.64, 2.95, 10.26], [10.6, 5.73, 0.03], [5.68, 2.17, 10.91], [0.26, 10.15, 6.33], [10.43, 8.55, 8.13], [7.29, 8.65, 8.01], [8.85, 2.18, 9.59], [8.61, 10.93, 7.32], [0.68, 5.54, 5.37], [10.47, 10.54, 9.83], [6.13, 0.53, 5.21], [4.19, 6.88, 7.86], [0.31, 3.44, 3.26], [5.3, 4.29, 9.19], [5.87, 1.86, 2.84], [1.23, 7.99, 10.27], [8.98, 7.76, 10.13], [10.22, 3.37, 6.17], [9.63, 5.32, 8.2], [2.08, 3.49, 6.75], [2.74, 4.42, 3.82], [3.27, 5.64, 10.76], [3.34, 2.69, 1.67], [4.38, 7.98, 10.55], [3.91, 6.49, 5.22], [0.6, 1.16, 4.57], [7.7, 10.52, 10.76], [10.72, 2.6, 0.61], [8.21, 4.78, 10.78], [2.88, 7.0, 2.3], [0.52, 3.54, 8.94], [8.69, 5.7, 2.58], [7.45, 2.79, 6.47], [5.44, 8.74, 5.65], [0.4, 6.26, 2.92], [5.94, 3.9, 4.39], [0.62, 1.14, 7.68], [6.72, 6.93, 0.52], [7.11, 10.34, 2.58], [10.8, 9.19, 3.82], [2.27, 10.26, 2.75], [4.0, 2.03, 7.77], [8.68, 3.32, 3.75], [3.21, 10.29, 5.65], [2.63, 8.94, 8.11], [5.6, 10.86, 7.65], [2.22, 0.33, 9.52], [8.88, 0.79, 4.38], [8.18, 8.97, 4.96], [1.91, 8.14, 5.14], [4.97, 4.78, 1.64], [5.54, 8.01, 2.49], [6.77, 5.56, 6.88], [3.51, 2.03, 4.7], [10.25, 0.09, 1.92], [8.7, 8.41, 1.82]], "Sc": [[4.39, 0.81, 6.26], [8.76, 9.55, 9.02], [9.98, 1.9, 2.91], [10.13, 0.95, 6.28], [1.62, 2.91, 4.81], [9.48, 0.81, 0.09]], "Sr": [[4.55, 4.54, 6.78], [6.62, 1.99, 8.64], [1.48, 4.55, 1.31], [7.23, 3.96, 1.83], [6.47, 6.56, 9.02], [1.85, 1.0, 0.94], [0.8, 8.48, 1.69], [10.31, 7.9, 5.81], [6.59, 6.79, 4.62], [4.37, 10.25, 9.57], [4.7, 10.13, 3.44]]}}, "density": {"method": "The volume that VASP's r²SCAN+rVV10 gave after the learned potential's quench.", "known_error": "It was 4% from the measured density (root mean square) in 45 oxide glasses and dense films.", "g_per_cm3": 7.23}, "thermal_conductivity": {"method": "Calculated by the harmonic theory of Allen and Feldman, in r²SCAN+rVV10 without spin, by our plane-wave PAW DFT code. That relaxed the cell's atoms again at its volume, to 0.003 eV/Å, and found its force constants by perturbation theory, at 500 eV and Γ. They were interpolated to 4×4×4 wavevectors, with the long-ranged forces of the Born charges. A mode's diffusivity sums its couplings to the others by the heat flux, and we gave that sum's delta function a Gaussian's standard deviation of 1 meV, which is four spacings of the lower half of the modes. The modes have Bose–Einstein statistics, and the structure is frozen at every temperature. Anharmonicity, the long free paths of sound waves, any electrons' heat and a film's interfaces are left out.", "known_error": "It usually reads low, and it failed its check on films. For about 55 bulk oxide glasses at room temperature, it gave a median 0.8 of the measured value, and 0.65 to 1.1 for eight in ten. About a quarter of those were measured as diffusivities, which we multiplied by our own heat capacities. For 19 oxide and nitride films the median was 0.8 too, but that range was 0.5 to 1.6, and it predicted the changes between one laboratory's films no better than assuming none. In–Zn and In–Ga–Zn oxides read 0.45 to 0.75, and no oxide of Hf or Zr could be checked. Other temperatures are nearly unchecked, and the cold values can be much lower still, as Si₃N₄'s was at 100 K.", "at_300_k_w_per_m_k": 0.764, "along_x_y_and_z_at_300_k_w_per_m_k": [0.753, 0.761, 0.778], "by_temperature_w_per_m_k": {"100 K": 0.399, "150 K": 0.54, "200 K": 0.642, "250 K": 0.714, "300 K": 0.764, "400 K": 0.825, "500 K": 0.859, "600 K": 0.878}}, "dielectric_response": {"method": "Perturbation theory in r²SCAN+rVV10 by our DFT code, on a shifted 2×2×2 mesh, with the ions' part from the harmonic modes at Γ. One soft mode can dominate that part in a cell.", "known_error": "These weren't themselves checked against measurements. In 356 oxide cells both constants were a median 2% above those of a method in VASP, whose static constant erred by about 25% against measured oxides. That one was 1.6 to 1.8 times too high for five of nine films with much La or Zr, and only 0.4 to 0.6 of the four highest measured constants, those of Nb₂O₅, SrTa₂O₆, LaLuO₃ and a bismuth borate.", "electronic_dielectric_constant": 3.96, "static_dielectric_constant": 17.1, "mean_born_charges_e": {"Hf": 4.79, "O": -2.44, "Sc": 3.64, "Sr": 2.59}}, "run_times": ["r²SCAN+rVV10 relaxation, perturbation theory with a field and Allen–Feldman sums in our DFT code (97 atoms): 741 s on 16 vCPUs (AMD EPYC)."]}